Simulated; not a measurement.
{"formula": "Na2FeSe2", "space_group": "Ibam", "property": "Bader charges", "method": {"name": "r²SCAN, with Bader's analysis of the density", "program": "our DFT code", "known_error": "In our tests on over 100 crystals, our DFT code's and VASP's mean charges of an element differed by 0.01 e in the median, and by about 0.3 e at most, in perchlorates, where our DFT code's match a calculation with all the electrons."}, "notes": ["A Bader charge is not an oxidation state: in a salt it's usually smaller, and in an alloy it also counts how the atoms share the space.", "Our own script averages the atoms' charges, and gives any maximum of the density on a bond between two like atoms of a non-metal or metalloid to those atoms.", "The remaining notes are on the crystal's structure and ground state.", "r²SCAN can choose the wrong magnetic order, or give one to a crystal that really has none.", "r²SCAN puts the magnetic metals Cr, Fe and Co too low in energy beside many of their compounds, so this crystal's energy above the hull may be too high."], "caution": "The crystal's structure or ground state is in some doubt; see the notes after the results.", "structure": {"cell": {"a": 6.644, "b": 11.995, "c": 5.776}, "sites": [["Na", "8j", 0.1614, 0.3572, 0], ["Fe", "4a", 0, 0, 0.25], ["Se", "8j", 0.2168, 0.1143, 0]], "relaxed_in": "r²SCAN", "starting_structure": "a calculated one from the Open Quantum Materials Database"}, "values": {"mean_charges_e": {"Na": 0.85, "Fe": 0.81, "Se": -1.25}, "mean_basin_volumes_Å3": {"Na": 10.0, "Fe": 13.6, "Se": 40.7}}, "ground_state": {"method": "r²SCAN", "program": "our DFT code", "energy_above_hull_meV_per_atom": 1, "magnetic_order": "antiferromagnetic"}, "notes_on_the_results": {"notes": ["The remaining notes are on the crystal's structure and ground state.", "Without a U, the gap in r²SCAN of a compound with moments on an open d shell can be several times too narrow."]}, "run_times": {"this_property": ["Our DFT code, r²SCAN single point with Bader charges (20 atoms, 120 k-points, spin-polarised): 46 s on 16 vCPUs (Intel Xeon)."]}}